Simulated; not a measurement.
{"title": "Selective deposition: H₂ [hydrogen] on what Ru(chd)(CO)₃ [tricarbonyl(1,3-cyclohexadiene)ruthenium] leaves on amorphous TiO₂ with 4.1 OH per nm²", "notation": "A star marks what is bound to the surface. ·H marks a molecule or ligand that has taken up a hydrogen. chd is 1,3-cyclohexadiene and CO is carbonyl. ·H₂ marks one that has taken up two. Where an atom is called the face's, it may be the fragment's.", "series": [{"series": "Selective deposition: H₂ [hydrogen] on what Ru(chd)(CO)₃ [tricarbonyl(1,3-cyclohexadiene)ruthenium] leaves on each surface", "what_changes": "the surface"}, {"series": "Selective deposition: H₂ [hydrogen] on what each precursor leaves on amorphous TiO₂ with 4.1 OH per nm²", "what_changes": "the precursor"}, {"series": "Selective deposition: each co-reactant on what Ru(chd)(CO)₃ [tricarbonyl(1,3-cyclohexadiene)ruthenium] leaves on amorphous TiO₂ with 4.1 OH per nm²", "what_changes": "the co-reactant"}], "method": {"slab": "The slab is a free film of fixed area, which a learned potential quenched from the melt and r²SCAN+rVV10 relaxed. Its lower part is held, and its back is bare. r²SCAN+rVV10 chose the places of three split water molecules on top, and found none of the potential's annealed forms lower. It carries the product of the fastest first reaction that was found, O–H* + Ru(chd)(CO)₃ → O–Ru(CO)₃(chd·H)*. For this record DFT relaxed all but the 47 held atoms of the slab's 138 (RuTi₃₆C₉H₁₄O₇₈), in a periodic cell of 13.00 by 13.00 Å at 120° (1.46 nm²) that is 30 Å high.", "dft": "Plane-wave PAW DFT, with a cutoff of 540 eV (around which the plane waves fade out), the Γ point alone, Gaussian smearing of 0.01 eV and a dipole correction. Each gas is one molecule in a box, at the same cutoff. Structures were converged on r²SCAN+rVV10's own forces, to 0.03 eV/Å unless a doubt says otherwise, by our optimiser, in which a learned potential only chooses the next point. Each energy is then a single point with a search for lower electronic states, magnetic ones included. The values in HSE06-D3(BJ), optB88-vdW, rev-vdW-DF2 and ωB97M-V are such single points on r²SCAN+rVV10's structures, and not those methods' own minima or saddles. ωB97M-V was run only where r²SCAN+rVV10 gives the slab a gap of over 1.2 eV in all the states concerned.", "search_for_poses": "The bound state is the lowest unreacted one that the searches for reactions met, so only places near the reacting sites were tried.", "search_for_reactions": "The sorts of reaction were chosen by rule, from the molecule's groups and the face's sites. Each was searched with the potential PET-MAD (PET-MAD-S 1.6, learned from r²SCAN without spin), with D3(BJ) added, from many docked starts at a few sites of each kind, by climbing from half-made bonds and by driving them. A second search with a learned potential proposed further paths. DFT followed the likeliest paths of the likeliest sorts, going by their tops and by how firmly their products are held. A product is its own path's, and a lower one may lie at another site. A saddle has a negative curvature in DFT, and was followed down on both sides. No barrier was searched for between the gas, the bound state and a path's own start. A lower path, or another reaction altogether, may exist.", "warnings": "The optimiser's points go through the program's interface for dynamics, which can warn of a trajectory's energy whenever the search jumps to an unrelated structure. A real change of electronic state at a given structure shows against its single point, and is then listed as a doubt.", "states": "All of these are r²SCAN+rVV10's, unless a key names another method. An atom's number is its place in the cell, and a bonded neighbour is any atom within about 1.3 times the sum of the covalent radii, which at a saddle can be a mere contact. Energies count from the surface before the step, with any arriving gas far away. An imaginary wavenumber is from DFT's curvature along a direction that the optimiser's model gave, so its size is a lower limit. A slab's gap and edges are those of the whole thin slab at its k-points, surface states and underside included, so they aren't the material's own. Where a molecule has no bound empty level, its LUMO is a state of its box. The dipole is the whole cell's, and is positive where its positive end is on top. Lists of vibrations hold the other atoms still, and so can give a smaller imaginary one. Positions are those of the molecule and the atoms that hold it, with the vacuum along +z."}, "known_errors": ["This method's transition states missed our check against measurements: r²SCAN+rVV10 put 18 of 19, mostly of small molecules on silicon and metals, lower against the gas than experiments do, and was off by 0.38 eV on average (76% of their mean size, or 3.7 decades in a rate at 250 °C), and rev-vdW-DF2 by 0.30 eV (59%). A second check judged r²SCAN+rVV10's mean errors by pass marks that we fixed beforehand. Its measurements are mostly of small molecules, and its desorptions mostly of weakly bound ones, near 200 K. The 55 free-energy barriers to desorption from metals were 22% off, mostly too high, which passes, but is no better than guessing one value for all (rev-vdW-DF2 was 30% off, mostly too low, and misses). Without Au and Ag r²SCAN+rVV10's error is 32%, which would miss. The 31 on bare oxides and graphite were 18% off, which passes (rev-vdW-DF2 was 29% off, and misses). The 20 prefactors of desorption were 1.5 decades off, mostly too high, which only just passes, but is no better than guessing one value for all. The 16 free-energy barriers to a first reaction on metals were 26% off, mostly too low, which misses (rev-vdW-DF2 was 26% off, mostly too low, and misses). The 14 free-energy barriers to a layer's decomposition on metals were 51% off, mostly too high, which misses, and is no better than guessing one value for all (rev-vdW-DF2 was 50% off, and misses). The worst was four times too high, in a perfect layer that left its fragments no free site, and 3 more layers gave no value. The 10 chances that a precursor reacts at a collision were 4.2 decades off, too high in 8, which misses, and is no better than guessing one value for all (rev-vdW-DF2 was 4.0 decades off, too high in 8, and misses). About half of those references are our estimates from the dose that saturates a face, whereas the calculation is for its best site. The 12 chances that H₂ or CH₄ reacts at a collision with a metal were 1.6 decades off, too high in 12, which passes (rev-vdW-DF2 was 1.0 decades off, too high in 10, and passes). The 43 full layers' densities were 27% off, which misses. On metals the outcome was right for 42 of 43 molecules that react on heating, and 18 of 27 that leave whole, which misses. Another 5 of its slowest cases hadn't ended. No rate was checked for a precursor of Mo, Ru or Hf, on a native oxide, or for any precursor on a layer.", "In r²SCAN+rVV10, 39 bound states moved by 0.02 eV on average (1% of the binding), and by 0.2 eV at most. The tops of 34 fastest reactions moved by 0.11 eV (11% of the barrier): four were lower by 0.1 to 0.5 eV, and three were higher, the worst by 0.8 and 1.2 eV. Once a slower reaction's top fell by 0.5 eV, which made it the fastest. Both searches share their potentials and their rules for sites, so they can miss the same path.", "Outside the rates, energies are electronic ones, extrapolated to no smearing, with no zero-point, thermal or entropy terms and no spin–orbit coupling. They hold for this slab and coverage, and the slab's size wasn't varied for this case.", "The face is one ideal slab, without steps, defects or impurities other than any that its description names, and it carries one such molecule in each cell.", "These are calculated steps on ideal slabs, and no forecast of whether or where a film grows, even where the methods agree. A rule that we built on such steps called 22 of 50 published cases of selective deposition rightly (44%), where always saying “no selectivity” gets 25."], "doubts": ["Some of these results are doubtful; see the notes after them."], "binding": {"value": {"quantity": "adsorption energy, which is negative where it binds. With its sign turned it's the barrier to desorption, if none lies in the way of adsorption", "eV": {"r²SCAN+rVV10": -0.14, "HSE06-D3(BJ)": -0.15, "optB88-vdW": -0.13, "rev-vdW-DF2": -0.1, "ωB97M-V": -0.15}, "agreement": "The slab's 5 methods with dispersion agree on the sign, and span 0.05 eV, or 36% of r²SCAN+rVV10's value."}, "held_by": "no bond or hydrogen bond, going by distances", "shortest_distances_Å": {"its H to the face's Ti": 2.57}, "states": {"the surface alone": {"bonded_neighbours_Å": {"Ti100": "O115 1.72, O11 1.83, O89 1.90, O71 1.93, O50 2.30"}, "bader_charges_e": {"Ti100": 2.28}, "gap_eV": {"r²SCAN+rVV10": 2.54, "HSE06-D3(BJ)": 3.42}, "band_edges_from_the_vacuum_eV": {"r²SCAN+rVV10": {"highest_filled": -6.56, "lowest_empty": -4.02}, "HSE06-D3(BJ)": {"highest_filled": -6.94, "lowest_empty": -3.52}}, "dipole_e_Å": 0.77}, "the free molecule": {"bonded_neighbours_Å": {"H139": "H140 0.74", "H140": "H139 0.74"}, "bader_charges_e": {"H139": 0.0, "H140": 0.0}, "homo_lumo_gap_eV": {"r²SCAN+rVV10": 10.91, "HSE06-D3(BJ)": 11.49}}, "the bound molecule": {"bonded_neighbours_Å": {"Ti100": "O115 1.72, O11 1.83, O89 1.91, O71 1.94, O50 2.28", "H139": "H140 0.75", "H140": "H139 0.75"}, "bader_charges_e": {"Ti100": 2.28, "H139": 0.01, "H140": 0.0, "sum over the atoms from the gas": 0.01}, "gap_eV": {"r²SCAN+rVV10": 2.57, "HSE06-D3(BJ)": 3.46}, "dipole_e_Å": 0.8}}, "vibrations": {"method": "r²SCAN+rVV10, harmonic, with imaginary wavenumbers written as negative", "moving_atoms": "H2", "zero_point_energy_less_the_reactants_eV": 0.09, "wavenumbers_per_cm": [4314, 599, 297, 249, 232, 180]}, "positions_Å": "O11 11.80 9.15 13.93; O50 13.50 6.92 13.86; O71 11.32 6.83 15.55; O89 14.36 8.92 15.45; Ti100 12.55 8.33 15.39; O115 11.90 9.19 16.74; H139 14.03 6.85 16.89; H140 13.40 6.45 16.92"}, "reactions": [{"sort": "transfer of its hydrogen to the fragment's chd·H", "equation": "Ru(CO)₃(chd·H)* + H₂ → RuH(CO)₃* + chd·H₂", "reacting_bonds": {"where_the_path's_search_began": "with its hydrogen going to a CH bonded to two C and one Ru", "bonds_to_form": ["H140–C122", "Ru118–H139"], "bonds_to_break": ["H139–H140"], "bonds_free_to_break_or_stay": ["Ru118–C122"]}, "outcome": "Two saddles were found on the path. The product has a lower form, which a learned potential found and DFT relaxed, and the way to it wasn't calculated.", "values": [{"quantity": "barrier, from the bound molecule to the highest saddle", "eV": {"r²SCAN+rVV10": 1.08, "HSE06-D3(BJ)": 0.96, "optB88-vdW": 1.17, "rev-vdW-DF2": 1.15, "ωB97M-V": 1.03}, "agreement": "The slab's 5 methods with dispersion span 0.21 eV, or 19% of r²SCAN+rVV10's value."}, {"quantity": "energy of the highest saddle, from the reactants apart", "eV": {"r²SCAN+rVV10": 0.94, "HSE06-D3(BJ)": 0.82, "optB88-vdW": 1.04, "rev-vdW-DF2": 1.05, "ωB97M-V": 0.89}, "agreement": "The slab's 5 methods with dispersion agree on the sign, and span 0.23 eV, or 24% of r²SCAN+rVV10's value."}, {"quantity": "reaction energy with all the products on the surface, from the reactants apart", "eV": {"r²SCAN+rVV10": 0.17, "HSE06-D3(BJ)": 0.04, "optB88-vdW": 0.24, "rev-vdW-DF2": 0.32, "ωB97M-V": 0.03}, "agreement": "The slab's 5 methods with dispersion agree on the sign, and span 0.29 eV, or 171% of r²SCAN+rVV10's value."}, {"quantity": "reaction energy with the by-product in the gas, from the reactants apart", "eV": {"r²SCAN+rVV10": 1.0, "HSE06-D3(BJ)": 0.86, "optB88-vdW": 1.15, "rev-vdW-DF2": 0.98, "ωB97M-V": 0.98}, "agreement": "The slab's 5 methods with dispersion agree on the sign, and span 0.29 eV, or 29% of r²SCAN+rVV10's value."}, {"quantity": "the same, with the product in its settled form", "eV": {"r²SCAN+rVV10": 0.27, "HSE06-D3(BJ)": 0.28, "optB88-vdW": 0.47, "rev-vdW-DF2": 0.33, "ωB97M-V": 0.17}, "agreement": "The slab's 5 methods with dispersion agree on the sign, and span 0.30 eV, or 111% of r²SCAN+rVV10's value."}, {"quantity": "desorption energy of the by-product, which includes the surface's relaxation afterwards, with no barrier searched for", "eV": {"r²SCAN+rVV10": 0.83, "HSE06-D3(BJ)": 0.82, "optB88-vdW": 0.91, "rev-vdW-DF2": 0.66, "ωB97M-V": 0.95}, "agreement": "The slab's 5 methods with dispersion agree on the sign, and span 0.29 eV, or 35% of r²SCAN+rVV10's value."}], "notes": ["Where two minima follow each other on the path, the saddle between them wasn't located. They can differ in conformation or in bonding.", "HSE06-D3(BJ)'s values are less sure, since the program warned of saddle 1 (dispersion reference change)."], "states": [{"state": "the path's start", "is": "a minimum", "energy_eV": -0.08, "lengths_Å": {"H140–C122": 5.7, "Ru118–H139": 4.12, "H139–H140": 0.74, "Ru118–C122": 2.36}, "bonded_neighbours_Å": {"Ru118": "C137 1.86, C135 1.92, C133 1.93, C123 2.23, C124 2.34, C122 2.36, O115 2.07", "C122": "H130 1.09, C123 1.41, C121 1.52, Ru118 2.36", "H139": "H140 0.74", "H140": "H139 0.74"}, "bader_charges_e": {"Ru118": 1.07, "C122": -0.12, "H139": -0.01, "H140": 0.01, "sum over the atoms from the gas": 0.0}, "gap_eV": {"r²SCAN+rVV10": 2.21, "HSE06-D3(BJ)": 3.11}, "dipole_e_Å": 0.58}, {"state": "saddle 1", "is": "a saddle", "energy_eV": 0.61, "lengths_Å": {"H140–C122": 3.47, "Ru118–H139": 2.37, "H139–H140": 0.75, "Ru118–C122": 2.21}, "angles_deg": {"H139–H140–C122": 82, "Ru118–C122–H140": 42, "H140–H139–Ru118": 80, "C122–Ru118–H139": 98}, "imaginary_wavenumber_per_cm": 84, "bonded_neighbours_Å": {"Ru118": "C133 1.83, C137 1.88, C135 2.00, C122 2.21, O115 2.00", "C122": "H130 1.09, C123 1.46, C121 1.54, Ru118 2.21", "H139": "H140 0.75", "H140": "H139 0.75"}, "bader_charges_e": {"Ru118": 1.12, "C122": -0.15, "H139": 0.05, "H140": -0.02}, "gap_eV": {"r²SCAN+rVV10": 1.83, "HSE06-D3(BJ)": 2.65}, "dipole_e_Å": 0.83, "other_bonds_since_the_reactants": "Ru118–C123 and Ru118–C124 parted"}, {"state": "intermediate 1", "is": "a minimum", "energy_eV": 0.54, "lengths_Å": {"H140–C122": 3.17, "Ru118–H139": 1.89, "H139–H140": 0.79, "Ru118–C122": 2.24}, "other_bonds_since_the_reactants": "Ru118–H140 formed, and Ru118–C123 and Ru118–C124 parted"}, {"state": "intermediate 2", "is": "a minimum", "energy_eV": 0.63, "lengths_Å": {"H140–C122": 2.52, "Ru118–H139": 1.86, "H139–H140": 0.8, "Ru118–C122": 2.24}, "other_bonds_since_the_reactants": "Ru118–H140 formed, and Ru118–C123 and Ru118–C124 parted"}, {"state": "saddle 2", "is": "a saddle", "energy_eV": 0.94, "lengths_Å": {"H140–C122": 1.6, "Ru118–H139": 1.69, "H139–H140": 1.03, "Ru118–C122": 2.34}, "angles_deg": {"H139–H140–C122": 163, "Ru118–C122–H140": 46, "H140–H139–Ru118": 72, "C122–Ru118–H139": 79}, "imaginary_wavenumber_per_cm": 883, "bonded_neighbours_Å": {"Ru118": "H140 1.68, H139 1.69, C137 1.87, C135 1.94, C133 1.96, C122 2.34, O115 2.07", "C122": "H130 1.11, C123 1.49, C121 1.52, Ru118 2.34", "H139": "Ru118 1.69", "H140": "Ru118 1.68"}, "bader_charges_e": {"Ru118": 1.07, "C122": -0.2, "H139": -0.12, "H140": 0.14}, "gap_eV": {"r²SCAN+rVV10": 1.84, "HSE06-D3(BJ)": 2.75}, "dipole_e_Å": 0.6, "other_bonds_since_the_reactants": "Ru118–C123 and Ru118–C124 parted"}, {"state": "the path's end", "is": "a minimum", "energy_eV": 0.17, "lengths_Å": {"H140–C122": 1.14, "Ru118–H139": 1.62, "H139–H140": 2.22, "Ru118–C122": 2.84}, "bonded_neighbours_Å": {"Ru118": "H139 1.62, H140 1.93, C135 1.84, C137 1.88, C133 2.03, O115 2.03", "C122": "H130 1.10, H140 1.14, C123 1.49, C121 1.52", "H139": "Ru118 1.62", "H140": "C122 1.14, Ru118 1.93"}, "bader_charges_e": {"Ru118": 1.05, "C122": 0.02, "H139": -0.16, "H140": -0.1}, "gap_eV": {"r²SCAN+rVV10": 2.33, "HSE06-D3(BJ)": 3.31}, "dipole_e_Å": 0.66, "other_bonds_since_the_reactants": "Ru118–H140 formed, and Ru118–C123 and Ru118–C124 parted"}, {"state": "the surface after the step", "is": "a minimum", "lengths_Å": {"Ru118–H139": 1.61}, "bonded_neighbours_Å": {"Ru118": "H139 1.61, C135 1.82, C137 1.87, C133 2.05, O115 1.96", "H139": "Ru118 1.61"}, "bader_charges_e": {"Ru118": 1.06, "H139": -0.14}, "gap_eV": {"r²SCAN+rVV10": 2.46, "HSE06-D3(BJ)": 3.55}, "band_edges_from_the_vacuum_eV": {"r²SCAN+rVV10": {"highest_filled": -6.74, "lowest_empty": -4.28}, "HSE06-D3(BJ)": {"highest_filled": -7.34, "lowest_empty": -3.79}}, "dipole_e_Å": 0.61}, {"state": "the leaving gas", "is": "a molecule of C₆H₁₀", "lengths_Å": {"H140–C122": 1.09}, "bonded_neighbours_Å": {"C122": "H140 1.09, H130 1.10, C123 1.50, C121 1.53", "H140": "C122 1.09"}, "bader_charges_e": {"C122": 0.06, "H140": -0.01}, "homo_lumo_gap_eV": {"r²SCAN+rVV10": 5.68, "HSE06-D3(BJ)": 5.97}}, {"state": "the settled product", "bonded_neighbours_Å": {"Ru118": "H139 1.63, C135 1.84, C137 1.88, C133 2.02, O115 2.06, O102 2.25", "H139": "Ru118 1.63"}, "bader_charges_e": {"Ru118": 1.12, "H139": -0.19}, "gap_eV": {"r²SCAN+rVV10": 2.42, "HSE06-D3(BJ)": 3.53}, "dipole_e_Å": 0.44}], "vibrations_at_its_top": {"method": "r²SCAN+rVV10, harmonic, with imaginary wavenumbers written as negative", "moving_atoms": "C6H11", "zero_point_energy_less_the_reactants_eV": 0.1, "wavenumbers_per_cm": [3150, 3128, 3116, 3090, 3043, 3033, 3025, 2977, 2894, 2013, 1987, 1666, 1477, 1469, 1459, 1413, 1361, 1354, 1345, 1315, 1274, 1248, 1213, 1186, 1147, 1101, 1076, 1048, 999, 985, 964, 942, 917, 879, 875, 834, 727, 715, 689, 576, 517, 458, 330, 271, 217, 183, 102, 81, 64, 31, -874]}, "positions_Å": {"saddle 2": "O115 -1.05 8.98 16.84; H116 -1.13 11.43 17.21; Ru118 -2.81 9.03 17.92; C119 -2.34 13.85 17.53; C120 -1.98 13.14 16.23; C121 -1.89 11.64 16.46; C122 -3.24 11.09 16.89; C123 -3.92 11.94 17.91; C124 -3.49 13.17 18.22; H125 -2.62 14.89 17.33; H126 -1.47 13.90 18.19; H127 -2.73 13.35 15.47; H128 -1.02 13.50 15.85; H129 -1.56 11.13 15.55; H130 -3.90 11.06 16.00; H131 -4.81 11.56 18.39; H132 -4.02 13.73 18.98; C133 -1.88 9.89 19.42; C135 -2.48 7.19 18.42; C137 -4.47 9.03 18.78; H139 -3.58 8.54 16.50; H140 -3.56 9.57 16.51", "the surface after the step": "O115 11.92 9.22 16.73; Ru118 10.22 9.50 17.68; C133 11.13 10.60 19.15; C135 9.78 8.03 18.66; C137 8.49 10.10 18.02; H139 9.54 8.63 16.51"}}, {"sort": "displacement of the fragment's CO", "equation": "Ru(CO)₃(chd·H)* + H₂ → Ru(CO)₂(chd·H)(H₂)* + CO", "reacting_bonds": {"where_the_path's_search_began": "at the grafted Ru", "bonds_to_form": ["Ru118–H140"], "bonds_to_break": ["Ru118–C135"], "pairs_that_the_search_drew_together": ["Ru118–H139"], "bonds_free_to_break_or_stay": ["H139–H140"]}, "outcome": "Two saddles were found on the path. DFT relaxed another start at this site to a minimum with the by-product still adsorbed, and that gives the products on the surface. No way to it was joined.", "doubts": ["Some of these results are doubtful; see the notes after them."], "values": [{"quantity": "barrier, from the bound molecule to the highest saddle", "eV": {"r²SCAN+rVV10": 1.43, "HSE06-D3(BJ)": 1.3, "optB88-vdW": 1.34, "rev-vdW-DF2": 1.42, "ωB97M-V": 1.38}, "agreement": "The slab's 5 methods with dispersion span 0.13 eV, or 9% of r²SCAN+rVV10's value."}, {"quantity": "energy of the highest saddle, from the reactants apart", "eV": {"r²SCAN+rVV10": 1.29, "HSE06-D3(BJ)": 1.15, "optB88-vdW": 1.21, "rev-vdW-DF2": 1.32, "ωB97M-V": 1.24}, "agreement": "The slab's 5 methods with dispersion agree on the sign, and span 0.17 eV, or 13% of r²SCAN+rVV10's value."}, {"quantity": "reaction energy with all the products on the surface, from the reactants apart", "eV": {"r²SCAN+rVV10": 0.58, "HSE06-D3(BJ)": 0.49, "optB88-vdW": 0.62, "rev-vdW-DF2": 0.67, "ωB97M-V": 0.34}, "agreement": "The slab's 5 methods with dispersion agree on the sign, and span 0.33 eV, or 57% of r²SCAN+rVV10's value."}, {"quantity": "reaction energy with the by-product in the gas, from the reactants apart", "eV": {"r²SCAN+rVV10": 1.04, "HSE06-D3(BJ)": 0.92, "optB88-vdW": 1.07, "rev-vdW-DF2": 1.03, "ωB97M-V": 0.73}, "agreement": "The slab's 5 methods with dispersion agree on the sign, and span 0.34 eV, or 33% of r²SCAN+rVV10's value."}, {"quantity": "desorption energy of the by-product, which includes the surface's relaxation afterwards, with no barrier searched for", "eV": {"r²SCAN+rVV10": 0.46, "HSE06-D3(BJ)": 0.43, "optB88-vdW": 0.45, "rev-vdW-DF2": 0.36, "ωB97M-V": 0.4}, "agreement": "The slab's 5 methods with dispersion agree on the sign, and span 0.10 eV, or 22% of r²SCAN+rVV10's value."}], "notes": ["HSE06-D3(BJ)'s values are less sure, since the program warned of saddle 1 (dispersion reference change)."], "states": [{"state": "saddle 2", "is": "a saddle", "energy_eV": 1.29, "lengths_Å": {"Ru118–H140": 2.32, "Ru118–C135": 3.05, "Ru118–H139": 2.23, "H139–H140": 0.76}, "angles_deg": {"C135–Ru118–H140": 57, "H139–H140–Ru118": 74}, "imaginary_wavenumber_per_cm": 89, "bonded_neighbours_Å": {"Ru118": "C133 1.82, C137 1.85, C124 2.12, C123 2.48, O115 2.02", "C135": "O136 1.13", "H139": "H140 0.76", "H140": "H139 0.76"}, "bader_charges_e": {"Ru118": 1.01, "C135": 1.18, "H139": 0.0, "H140": 0.02}, "gap_eV": {"r²SCAN+rVV10": 1.91, "HSE06-D3(BJ)": 2.81}, "dipole_e_Å": 0.59, "other_bonds_since_the_reactants": "Ru118–C122 parted"}, {"state": "the surface after the step", "is": "a minimum", "lengths_Å": {"Ru118–H140": 1.81, "Ru118–H139": 1.81, "H139–H140": 0.83}, "bonded_neighbours_Å": {"Ru118": "H140 1.81, H139 1.81, C137 1.85, C133 1.91, C123 2.20, C124 2.23, C122 2.34, O115 2.08", "H139": "H140 0.83, Ru118 1.81", "H140": "H139 0.83, Ru118 1.81"}, "bader_charges_e": {"Ru118": 0.98, "H139": 0.01, "H140": 0.01}, "gap_eV": {"r²SCAN+rVV10": 2.45, "HSE06-D3(BJ)": 3.48}, "band_edges_from_the_vacuum_eV": {"r²SCAN+rVV10": {"highest_filled": -6.54, "lowest_empty": -4.09}, "HSE06-D3(BJ)": {"highest_filled": -7.07, "lowest_empty": -3.6}}, "dipole_e_Å": 0.71}, {"state": "the products together on the surface", "bonded_neighbours_Å": {"Ru118": "H140 1.80, H139 1.80, C137 1.85, C133 1.93, C123 2.20, C122 2.22, C124 2.35, O115 2.08", "C135": "O136 1.12, Ti100 2.41", "H139": "H140 0.84, Ru118 1.80", "H140": "H139 0.84, Ru118 1.80"}, "bader_charges_e": {"Ru118": 0.97, "C135": 1.18, "H139": 0.0, "H140": 0.01}, "gap_eV": {"r²SCAN+rVV10": 2.6, "HSE06-D3(BJ)": 3.6}, "dipole_e_Å": 0.92}], "notes_on_the_results": {"doubts": ["Another proposed path, which might be lower, came to nothing in DFT. The path has a hump, at which no saddle was found."]}}], "other_sorts_that_were_searched": [{"sort": "scission of its H–H bond across the fragment's bond to the face", "equation": "Ru(CO)₃(chd·H)* + H₂ → RuH(CO)₃(chd·H)* + H*, with that H on an atom that held the fragment", "outcome": "DFT followed it, but its top, its product or its rate was unsound, so its values are left out. As calculated it wasn't clearly faster than those that are given, though it might be."}], "rates": {"about": "Rates are by transition-state theory, from each named method's energies on r²SCAN+rVV10's structures, with a value for each temperature. The spread is the range of the methods' logarithms. rev-vdW-DF2 and optB88-vdW are close kin, so their agreement shows little. Gases are ideal, with their translation, rigid rotation, symmetry number and spin. Calculated vibrations are r²SCAN+rVV10's harmonic ones, of the whole molecule and of the surface's light atoms that it engages. A small imaginary one counts as real, and any under 50 cm⁻¹ is raised to that. Every site is taken to cover 0.2 nm², to match the calculated one, to ignore its neighbours and to trap each molecule that strikes it while it's empty. Desorption follows from that by detailed balance. “At once” marks a constant over kT/h, about 10¹³ s⁻¹, where this theory fails and no spread is given. A reaction's rate is how fast an unreacted site is converted for good, if that were its only reaction. A product can fall back until its by-product leaves, or until a further step uses it up, which is assumed to take a second. Only the time that a site spends unreacted is counted, so a rate can exceed that step's. The rate includes the wait for a molecule, so it can't exceed the collisions, and methods that all reach that limit may still differ on the barrier. Tunnelling, other conformers and a weakly bound molecule's free gliding are left out, so the spread isn't the whole error. These are single steps on an ideal face, and not rates of growth.", "celsius": [150, 250, 350, 450], "gas_pressure_Pa": 10, "log10_collisions_with_a_site_per_second": [5.3, 5.2, 5.2, 5.1], "the_whole_molecule": {"vibrations": "calculated", "entropy_of_adsorption_J_per_mol_K_at_250_C_and_1_bar": -93, "desorption": {"log10_rate_constant_per_second": {"r²SCAN+rVV10": ["at once", "at once", "at once", "at once"], "rev-vdW-DF2": ["at once", "at once", "at once", "at once"], "optB88-vdW": ["at once", "at once", "at once", "at once"], "HSE06-D3(BJ)": ["at once", "at once", "at once", "at once"], "ωB97M-V": ["at once", "at once", "at once", "at once"]}}, "log10_share_of_sites_taken_if_it_did_not_react": {"r²SCAN+rVV10": [-8.1, -8.3, -8.4, -8.4], "rev-vdW-DF2": [-8.6, -8.7, -8.7, -8.7], "optB88-vdW": [-8.2, -8.4, -8.4, -8.5], "HSE06-D3(BJ)": [-8.0, -8.2, -8.3, -8.4], "ωB97M-V": [-8.0, -8.2, -8.3, -8.3], "spread": [0.6, 0.5, 0.4, 0.4]}}, "reactions": [{"equation": "Ru(CO)₃(chd·H)* + H₂ → RuH(CO)₃* + chd·H₂", "vibrations": "calculated", "over_its_transition_state_from_the_bound_molecule": {"log10_prefactor_per_second_at_250_C": 12.2, "arrhenius_activation_energy_eV_at_250_C": {"r²SCAN+rVV10": 1.05, "rev-vdW-DF2": 1.12, "optB88-vdW": 1.14, "HSE06-D3(BJ)": 0.93, "ωB97M-V": 1.0}, "log10_rate_constant_per_second": {"r²SCAN+rVV10": [-0.3, 2.1, 3.7, 4.8], "rev-vdW-DF2": [-1.2, 1.4, 3.1, 4.4], "optB88-vdW": [-1.4, 1.2, 3.0, 4.2], "HSE06-D3(BJ)": [1.1, 3.2, 4.6, 5.6], "ωB97M-V": [0.2, 2.5, 4.0, 5.2], "spread": [2.5, 2.0, 1.6, 1.4]}}, "log10_reverse_rate_constant_per_second": {"r²SCAN+rVV10": [4.3, 5.9, 7.0, 7.7], "rev-vdW-DF2": [4.8, 6.3, 7.3, 8.1], "optB88-vdW": [4.0, 5.7, 6.8, 7.6], "HSE06-D3(BJ)": [4.2, 5.8, 6.9, 7.7], "ωB97M-V": [3.3, 5.1, 6.3, 7.2], "spread": [1.5, 1.2, 1.0, 0.9]}, "desorption_of_its_by_product": {"log10_prefactor_per_second_at_250_C": 16.8, "arrhenius_activation_energy_eV_at_250_C": {"r²SCAN+rVV10": 0.74, "rev-vdW-DF2": 0.57, "optB88-vdW": 0.83, "HSE06-D3(BJ)": 0.74, "ωB97M-V": 0.86}, "log10_rate_constant_per_second": {"r²SCAN+rVV10": [7.9, 9.6, 10.8, 11.6], "rev-vdW-DF2": [9.9, 11.3, 12.1, 12.7], "optB88-vdW": [6.9, 8.8, 10.1, 11.0], "HSE06-D3(BJ)": [8.0, 9.7, 10.8, 11.6], "ωB97M-V": [6.5, 8.5, 9.8, 10.7], "spread": [3.4, 2.8, 2.3, 2.0]}}, "log10_chance_that_a_colliding_molecule_reacts_before_it_leaves": {"r²SCAN+rVV10": [-13.8, -11.5, -9.9, -8.7], "rev-vdW-DF2": [-15.0, -12.5, -10.7, -9.5], "optB88-vdW": [-14.9, -12.4, -10.6, -9.4], "HSE06-D3(BJ)": [-12.2, -10.2, -8.9, -7.9], "ωB97M-V": [-13.1, -10.9, -9.4, -8.3], "spread": [2.8, 2.3, 1.8, 1.6]}, "log10_rate_per_site_per_second_if_it_were_the_only_reaction": {"r²SCAN+rVV10": [-8.5, -6.2, -4.7, -3.6], "rev-vdW-DF2": [-9.8, -7.3, -5.6, -4.3], "optB88-vdW": [-9.6, -7.1, -5.5, -4.3], "HSE06-D3(BJ)": [-7.0, -5.0, -3.7, -2.7], "ωB97M-V": [-7.8, -5.7, -4.2, -3.2], "spread": [2.8, 2.3, 1.9, 1.6]}}, {"equation": "Ru(CO)₃(chd·H)* + H₂ → Ru(CO)₂(chd·H)(H₂)* + CO", "vibrations": "calculated", "over_its_transition_state_from_the_bound_molecule": {"log10_prefactor_per_second_at_250_C": 14.2, "log10_rate_constant_per_second": {"r²SCAN+rVV10": [-2.6, 0.6, 2.8, 4.4], "rev-vdW-DF2": [-2.6, 0.6, 2.8, 4.4], "optB88-vdW": [-1.5, 1.5, 3.5, 5.0], "HSE06-D3(BJ)": [-1.1, 1.8, 3.8, 5.3], "ωB97M-V": [-2.1, 1.0, 3.1, 4.7], "spread": [1.5, 1.2, 1.0, 0.9]}}, "log10_rate_per_site_per_second_if_it_were_the_only_reaction": {"r²SCAN+rVV10": [-10.8, -7.7, -5.6, -4.1], "rev-vdW-DF2": [-11.2, -8.0, -5.9, -4.3], "optB88-vdW": [-9.8, -6.9, -4.9, -3.5], "HSE06-D3(BJ)": [-9.1, -6.4, -4.5, -3.1], "ωB97M-V": [-10.1, -7.2, -5.2, -3.7], "spread": [2.1, 1.6, 1.4, 1.2]}}]}, "notes_on_the_results": {"doubts": ["This is one patch of 1.5 nm² of one glass, whose sites differ from each other and from other patches'. It has a hollow about 5 Å deep. In r²SCAN+rVV10 its three water molecules gain 1.35, 1.05 and 0.44 eV in turn, so the last is too weakly bound to stay even in moist air, and the second would probably desorb in a hot, dry reactor.", "The fragment is taken as given. By r²SCAN+rVV10 at 250 °C and 10 Pa it forms at 10^-2.1 s⁻¹ for each site, and falls back at 10^5.1 s⁻¹.", "D3's coefficients for Ru switch near these structures, by a step of about 0.10 eV for each such atom, so HSE06-D3(BJ)'s values are less sure."]}, "run_times": ["r²SCAN+rVV10 relaxation, with the learned potential PET-MAD choosing the steps, 16 runs (124 to 140 atoms): 79 to 568 s each on 16 vCPUs (AMD EPYC, Intel Xeon).", "r²SCAN+rVV10 single point, with a search for lower electronic states, 34 runs (124 to 140 atoms): 123 to 936 s each on 16 vCPUs (AMD EPYC, Intel Xeon).", "r²SCAN+rVV10 relaxation of a molecule in the DFT code, with the learned potential PET-MAD choosing the steps, 4 runs (2 to 16 atoms): 13 to 38 s each on 8 vCPUs (AMD EPYC, Intel Xeon).", "r²SCAN+rVV10 single point of a molecule in the DFT code, with a search for lower electronic states, 4 runs (2 to 16 atoms): 18 to 67 s each on 8 vCPUs (AMD EPYC, Intel Xeon).", "search for the step's paths with the learned potential PET-MAD and D3(BJ), 3 runs (140 atoms): 3,759 to 7,303 s each on 16 vCPUs (AMD EPYC, Intel Xeon).", "first guesses at the step's saddles with the learned potential PET-MAD and D3(BJ), 3 runs (140 atoms): 413 to 723 s each on 16 vCPUs (AMD EPYC, Intel Xeon).", "searches for saddles and their ends with a learned potential, and not DFT, 9 runs (140 atoms): 24 to 946 s each on one shared H100.", "turning groups about their bonds, with no energies, 3 runs: 2 to 4 s each on 4 vCPUs (AMD EPYC).", "checks of the proposed structures with the learned potential PET-MAD and D3(BJ), 3 runs (140 atoms): 453 to 1,375 s each on 8 vCPUs (AMD EPYC, Intel Xeon).", "r²SCAN+rVV10 search for saddles and their ends in the DFT code, with the learned potential PET-MAD choosing the steps, 4 runs (140 atoms): 1,636 to 9,266 s each on 32 vCPUs (AMD EPYC, Intel Xeon).", "r²SCAN+rVV10 search for saddles and their ends in the DFT code, with the learned potential PET-MAD choosing the steps, 6 runs (140 atoms): 919 to 8,055 s each on 16 vCPUs (AMD EPYC, Intel Xeon).", "anneals by molecular dynamics, and relaxations with a learned potential, and not DFT, 4 runs (124 to 140 atoms): 41 to 64 s each on one shared H100.", "rev-vdW-DF2 single point of a molecule in the DFT code, with a search for lower electronic states, 4 runs (2 to 16 atoms): 10 to 48 s each on 8 vCPUs (AMD EPYC, Intel Xeon).", "optB88-vdW single point of a molecule in the DFT code, with a search for lower electronic states, 4 runs (2 to 16 atoms): 10 to 47 s each on 8 vCPUs (AMD EPYC, Intel Xeon).", "HSE06-D3(BJ) single point of a molecule in the DFT code, with a search for lower electronic states, 4 runs (2 to 16 atoms): 9 to 58 s each on 8 vCPUs (AMD EPYC, Intel Xeon).", "rev-vdW-DF2 single point, with a search for lower electronic states, 5 runs (124 to 140 atoms): 61 to 256 s each on 16 vCPUs (AMD EPYC, Intel Xeon).", "optB88-vdW single point, with a search for lower electronic states, 5 runs (124 to 140 atoms): 90 to 229 s each on 16 vCPUs (Intel Xeon).", "HSE06-D3(BJ) single point, with a search for lower electronic states, 5 runs (124 to 140 atoms): 465 to 1,407 s each on 16 vCPUs (AMD EPYC, Intel Xeon).", "rev-vdW-DF2 single points on 4 structures in the DFT code, with a search for lower electronic states (140 atoms): 259 s on 16 vCPUs (AMD EPYC).", "optB88-vdW single points on 4 structures in the DFT code, with a search for lower electronic states (140 atoms): 1,291 s on 16 vCPUs (Intel Xeon).", "HSE06-D3(BJ) single points on 4 structures in the DFT code, with a search for lower electronic states (140 atoms): 6,086 s on 16 vCPUs (Intel Xeon).", "ωB97M-V single point, with a search for lower electronic states, 5 runs (124 to 140 atoms): 1,551 to 3,447 s each on 16 vCPUs (AMD EPYC, Intel Xeon).", "ωB97M-V single point of a molecule in the DFT code, with a search for lower electronic states, 4 runs (2 to 16 atoms): 25 to 168 s each on 8 vCPUs (AMD EPYC, Intel Xeon).", "rev-vdW-DF2 single points on 5 structures in the DFT code, with a search for lower electronic states, 2 runs (140 atoms): 510 to 1,590 s each on 16 vCPUs (Intel Xeon).", "optB88-vdW single points on 5 structures in the DFT code, with a search for lower electronic states, 2 runs (140 atoms): 712 to 943 s each on 16 vCPUs (Intel Xeon).", "HSE06-D3(BJ) single points on 5 structures in the DFT code, with a search for lower electronic states, 2 runs (140 atoms): 3,541 to 3,862 s each on 16 vCPUs (AMD EPYC, Intel Xeon).", "ωB97M-V single points on 5 structures in the DFT code, with a search for lower electronic states (140 atoms): 25,311 s on 16 vCPUs (Intel Xeon).", "a run of the DFT code that needed more memory (140 atoms): 6,132 s on 16 vCPUs (AMD EPYC).", "ωB97M-V single points on 5 structures in the DFT code, with a search for lower electronic states (140 atoms): 13,919 s on 32 vCPUs (Intel Xeon).", "search for the lowest product with the learned potential PET-MAD and D3(BJ) (140 atoms): 453 s on 16 vCPUs (AMD EPYC).", "r²SCAN+rVV10 search near a path's top in the DFT code, with the learned potential PET-MAD choosing the steps (140 atoms): 281 s on 16 vCPUs (Intel Xeon).", "r²SCAN+rVV10 force constants by finite differences in the DFT code, 14 runs (124 to 140 atoms): 162 to 3,183 s each on 16 vCPUs (AMD EPYC, Intel Xeon).", "r²SCAN+rVV10 force constants by finite differences in the DFT code, 3 runs (2 to 16 atoms): 25 to 481 s each on 8 vCPUs (AMD EPYC, Intel Xeon)."]}